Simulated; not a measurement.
{"formula": "CeScO3Cl", "space_group": "C2/m", "property": "effective masses", "method": {"name": "r²SCAN without spin–orbit coupling or phonons, as the bare bands' conductivity masses, averaged over each edge's carriers at 300 K", "program": "The DFT code and BoltzTraP2 26.3.1"}, "notes": ["A carrier's mass is the harmonic mean over directions.", "The distance to the next band is the least at one k-point, among the states within 0.1 eV of the edge.", "Values are capped at 50 mₑ. A heavier mass is only rough, and the interpolation's noise can make it far too light.", "Coordinates of k are in the reciprocal axes of the conventional cell.", "The remaining notes are on the crystal's structure and ground state.", "The gap in r²SCAN is typically 20 to 30% too narrow, by our tests."], "caution": "Some of these results are doubtful; see the notes after them.", "structure": {"cell": {"a": 10.366, "b": 4.023, "c": 10.066, "beta": 109.29}, "sites": [["Ce", "4i", 0.223, 0, 0.2097], ["Sc", "4i", 0.3789, 0, 0.5665], ["O", "4i", 0.1718, 0, 0.4182], ["O", "4i", 0.3411, 0, 0.7633], ["O", "4i", 0.4126, 0, 0.3697], ["Cl", "4i", 0.1096, 0, 0.9005]], "relaxed_in": "r²SCAN", "starting_structure": "a calculated one, made by putting other elements into a structure from the Materials Project or the Crystallography Open Database and relaxing it with the learned potential PET-OMat"}, "values": {"electron_mass_mₑ": "over 50", "electron_masses_by_direction_mₑ": {"along b": "over 50", "at 4° from [101]": "over 50", "at 2° from [10−1]": "over 50"}, "electron_density_of_states_mass_mₑ": "over 50", "conduction_bottom_at": "near k = (1, 0.09, 0)", "distance_to_the_next_conduction_band_eV": 0.0, "hole_mass_mₑ": 2.1, "hole_masses_by_direction_mₑ": {"along b": 1.4, "at 3° from the normal to the ab plane": 2.2, "at 3° from a": 4.2}, "hole_density_of_states_mass_mₑ": 3.9, "effective_density_of_valence_states_at_300_K_per_cm3": 2e+20, "valence_top_at": "Γ", "distance_to_the_next_valence_band_eV": 0.0}, "ground_state": {"method": "r²SCAN", "program": "dft", "energy_above_hull_meV_per_atom": 31, "magnetic_order": "none"}, "notes_on_the_results": {"notes": ["The conduction band comes within 0.02 eV of its bottom at Γ too.", "Electrons, whose edge lies at a point near k = (1, 0.09, 0): 78 mₑ along b, 300 at 4° from [101] and 420 at 2° from [10−1], with a harmonic mean of 160. Their band comes within 0.02 eV of that edge at Γ, where the gap counts as direct. Their density-of-states mass, with all bands and valleys, is 58 mₑ. At the edge's own wavevector, the next band lies 0.03 eV higher. Among the states within 0.1 eV of the edge, that vertical distance falls to zero.", "The conduction band may be cerium's 4f, which r²SCAN misplaces."], "on_the_method": {"known_error": "We have no test on bands as narrow as its electrons', whose masses depend strongly on the functional, and whose real carriers often hop as small polarons."}}, "run_times": {"this_property": ["r²SCAN single point with band energies, 3 runs (12 atoms, 48 k-points): from 8 s (bands at 1 k-point) to 17 s (bands at 72 k-points) on 4 vCPUs (Intel Xeon), summing to 36 s.", "r²SCAN single point with band energies, 4 runs (12 atoms, 48 k-points): from 5 s (bands at 263 k-points) to 8 s (bands at 320 k-points) on 16 vCPUs (AMD EPYC), summing to 26 s.", "BoltzTraP2, band interpolation and Boltzmann transport (12 atoms, 19 bands, 603 irreducible k-points): 42 s on 4 vCPUs (Intel Xeon).", "Together these used 12 vCPU-minutes."]}}